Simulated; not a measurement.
{"formula": "Ag2FeF8", "space_group": "P-3m1", "property": "plasma frequency and Fermi velocity", "method": {"name": "r²SCAN+U (U = 2.5 eV on Fe)", "program": "The DFT code and BoltzTraP2 26.3.1", "known_error": "In our tests on 28 metals, its plasma frequencies missed the measured ones by 13% in the median and were mostly too high, most of all in the magnets Fe and FeSn, at 1.7 and 2.6 times the measured."}, "notes": ["BoltzTraP2 interpolated the bands from 224 irreducible k-points. The sums over the Fermi surface are at 300 K, without spin–orbit coupling. The plasma frequency is Drude's, unscreened. All electrons are taken to have one mean free path λ, which isn't calculated. Correlations that make electrons heavier are left out.", "These figures depend on the U, and this method can leave a real Mott insulator metallic.", "These are the figures of the magnetic order that is given, and can change much with that order.", "The remaining notes are on the crystal's structure and ground state.", "r²SCAN+U can choose the wrong magnetic order, or give one to a crystal that really has none."], "caution": "The crystal's structure or ground state is in some doubt; see the notes after the results.", "values": {"plasma_frequency_eV": 1.36, "rms_fermi_velocity_1e5_m_per_s": 2.64, "resistivity_times_mean_free_path_1e-16_ohm_m2": 71.4, "lowest_plasma_frequency_eV": 0.39, "highest_plasma_frequency_eV": 1.64, "resistivity_times_mean_free_path_along_best_axis_1e-16_ohm_m2": 49.0, "resistivity_times_mean_free_path_along_worst_axis_1e-16_ohm_m2": 854}, "structure": {"cell": {"a": 6.439, "c": 4.159}, "sites": [["Ag", "2d", "1/3", "2/3", 0.251], ["Fe", "1a", 0, 0, 0], ["F", "2d", "1/3", "2/3", 0.7497], ["F", "6i", 0.1396, 0.8604, 0.242]], "relaxed_in": "r²SCAN+U (U = 2.5 eV on Fe)", "starting_structure": "a calculated one from the Alexandria database"}, "ground_state": {"method": "r²SCAN+U", "program": "dft", "energy_above_hull_meV_per_atom": 147, "magnetic_order": "antiferromagnetic"}, "notes_on_the_results": {"notes": ["The plasma frequency is 1.64 eV in the ab plane and 0.39 along c, with a root mean square of 1.36. On their own k-mesh, these sums have 0.14 states per eV and atom at the Fermi level.", "The resistivity times λ is 49.0 × 10⁻¹⁶ Ω m² in the ab plane and 854 along c, with a harmonic mean of 71.4.", "The remaining notes are on the crystal's structure and ground state.", "The crystal comes out as a metal with its U, which suits insulators: a U favours moments, and an order of charges or orbitals that would open a gap can be missed."]}, "run_times": {"this_property": ["r²SCAN+U single point with band energies, 5 runs (22 atoms, 384 k-points, spin-polarised): from 21 s (bands at 94 k-points) to 83 s (bands at 320 k-points) on 16 vCPUs (AMD EPYC), summing to 4.2 min.", "BoltzTraP2, band interpolation and Boltzmann transport, 3 runs (22 atoms, 12 bands): from 4 s (38 irreducible k-points) to 4 s (224 irreducible k-points) on 4 vCPUs (AMD EPYC), summing to 12 s.", "Together these used 68 vCPU-minutes."]}}